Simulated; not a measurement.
{"formula": "Si", "space_group": "Cmcm", "property": "point defect", "of": {"defect": "Al on Si's site", "site": ["Si", "8f", 0, 0.4287, 0.1573]}, "method": {"name": "r²SCAN supercell at one k-point, searched from several starting structures in PBEsol, corrected for its size, and set against HSE06's band edges", "program": "VASP 6.6.1, with our DFT code for the band edges and the permittivity, and pydefect 0.10.1 for the correction", "known_error": "Twenty-four acceptors' levels were 0.26 eV from measured ones on average, and mostly too deep; formation energies were 0.5 eV off for Schottky and Frenkel pairs, nearly all in halides, and a like calculation of neutral oxygen vacancies was 0.8 eV off."}, "notes": ["Only the nearest neighbours are listed, so longer bonds may be left out."], "caution": "Some of these results are doubtful; see the notes after them.", "structure": {"cell": {"a": 3.83, "b": 10.719, "c": 12.685}, "sites": [["Si", "8f", 0, 0.0287, 0.0906], ["Si", "8f", 0, 0.2427, 0.0549], ["Si", "8f", 0, 0.4287, 0.1573]], "relaxed_in": "r²SCAN", "starting_structure": "a calculated one from the Materials Project"}, "values": {"host_band_gap_eV": 1.03, "stable_charges": [0, -1], "transition_levels": [{"charges": "0/-1", "above_valence_band_eV": 0.03, "below_conduction_band_eV": 1.0, "kind": "shallow acceptor"}], "formation_energy_with_fermi_level_at_valence_band_top_eV": {"0": 1.21, "-1": 1.24}, "formation_energy_with_fermi_level_in_mid_gap_eV": 0.72, "growth_for_these_energies": {"favours_the_defect": "most", "chemical_potentials_from_elements_at_0_K_eV": {"Al": 0.0, "Si": 0.11}, "in_equilibrium_with": ["elemental Al"]}}, "measured": ["Measured on Si (Fd-3m): defect level above the valence band 67 meV (for Al, acceptor, substitutional).", "Measured on Si (Fd-3m): defect level above the valence band 0.068 eV (for Al, acceptor, substitutional).", "Measured on Si (Fd-3m): defect level above the valence band 68.5 meV, or 0.0685 eV (for Al, acceptor, ionization energy).", "Measured on Si (Fd-3m): defect level above the valence band 0.067 eV (for Al, acceptor, substitutional)."], "ground_state": {"method": "r²SCAN", "program": "our DFT code", "energy_above_hull_meV_per_atom": 110, "magnetic_order": "none"}, "notes_on_the_results": {"notes": ["Charges from +1 to −1 were calculated, in a supercell of 60 atoms whose images lie 10.7 Å apart. There, at one mean-value k-point, away from Γ, VASP relaxed eight defect structures with PBEsol, and then, with r²SCAN, the best at each charge that the defect held. A relaxation stops, often at its first step in the second functional, once it is predicted to gain under 4 meV more in the first or 8 meV in the second, and that gain is counted. One that runs out of steps may have up to 50 meV left. The size correction (after Kumagai and Oba) uses a static permittivity of 10.4 to 12.9 by axis. Of three sites it is on the one that is lowest at a charge of −1, by 0.05 and 0.12 eV in PBEsol. Its other charges were started only there, and on another site its levels may differ.", "Aligned by the mean electrostatic potential, HSE06's valence-band top lies 0.24 eV below r²SCAN's, and its conduction-band bottom 0.08 eV above r²SCAN's, whose gap is 0.71 eV with the supercell's settings. Unless it is said below, a deep level stays put while those edges move, so its depth changes by that edge's shift.", "The level (0/−1) is shallow: no deeper state of its hole was found by a search that began in PBEsol, and a hydrogen-like model with a calculated band mass of 0.31 free-electron masses binds it by roughly 0.032 eV.", "At a charge of −1, it has 4 Si at 2.39 to 2.43 Å, where Si had 4 Si at 2.35 to 2.38 Å.", "This form of Si lies 0.11 eV per atom above the element's lowest. Its atoms come from and go to the crystal itself, so that is their chemical potential, in any competing compound too.", "With the Fermi level at the valence-band top, the formation energy is 2.23 eV at a charge of +1. By these runs that charge is never stable, and in a larger cell the defect may not keep it.", "The remaining notes are on the crystal's structure and ground state.", "Another structure of this formula, a measured one (COD 4104917) in space group Fd-3m, lies 110 meV per atom below the crystal.", "At its size, the gap in r²SCAN is typically 20 to 40% too narrow, by our tests, and can be under half the real one."]}, "run_times": {"this_property": ["Our DFT code, r²SCAN single point (12 atoms, 40 k-points): 6 s on 4 vCPUs (AMD EPYC).", "Our DFT code, HSE06 single point with band energies (12 atoms, 96 k-points, bands at 2 k-points): 2.2 min on 16 vCPUs (AMD EPYC).", "Our DFT code, r²SCAN single point with band energies (12 atoms, 96 k-points, bands at 4 k-points): 9 s on 4 vCPUs (AMD EPYC).", "Our DFT code, r²SCAN DFPT Γ-point phonons, permittivity and Born charges with their ground state (12 atoms, 180 k-points, 640-point k-mesh for the density and further k-points of its own for the field's response): 2.1 min on 16 vCPUs (AMD EPYC).", "pydefect, finite-size charge corrections, 8 runs: 2 s each on 4 vCPUs (Intel Xeon), summing to 16 s.", "Its runs, timed or not, include those on the perfect crystal, and any on an element, but not those behind its hull of competing phases."]}}